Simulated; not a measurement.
{"formula": "Li2AgIrCl8", "space_group": "P-1", "property": "magnetic ground state among collinear orders", "method": {"name": "r²SCAN", "program": "dft", "known_error": "On oxides and halides that come out as metals without a U in our tests, it told rightly whether a magnet has a net moment or is an antiferromagnet in 25 of 44, and gave moments to 32 of 38 that have no magnetic order. Its competing phases and elements may have used any of our builds. Put on one zero, their energies agreed within 0.13 meV per atom in nine of ten, but about one magnetic run in fifty ended in another state."}, "notes": ["The moments are spins alone, and a site's is that within a sphere whose radius is about 0.4 of its atom's shortest bond.", "The values with spin–orbit coupling rest on a further run, with no atom moved and the spins started along c. All the others leave it out.", "Without a U, r²SCAN can turn an insulating oxide or halide with moments into a metal.", "r²SCAN can give a metal moments that are too large, or that the real one lacks, and can choose the wrong order."], "caution": "Some of these results are doubtful; see the notes after them.", "structure": {"cell": {"a": 5.945, "b": 6.209, "c": 7.649, "alpha": 85.01, "beta": 84.28, "gamma": 79.06}, "sites": [["Li", "2i", 0.4436, 0.4493, 0.2597], ["Ag", "1a", 0, 0, 0], ["Ir", "1b", 0, 0, 0.5], ["Cl", "2i", 0.1794, 0.1404, 0.7079], ["Cl", "2i", 0.2235, 0.151, 0.2717], ["Cl", "2i", 0.2751, 0.6769, 0.5088], ["Cl", "2i", 0.292, 0.6779, 0.0002]], "relaxed_in": "r²SCAN", "starting_structure": "a calculated one from the Alexandria database"}, "values": {"magnetic_order": "ferromagnetic", "kind_of_order_is_decided_in_this_method": false, "net_moment_μB_per_formula_unit": 0.46, "magnetisation_T": 0.019, "site_moments_μB": {"Ir": 0.24}, "spin_polarisation_at_fermi_level_percent": -61, "with_spin_orbit": {"sizes_of_spin_moments_μB": {"Ir": 0.0}, "net_spin_moment_μB_per_formula_unit": 0.0}, "without_it_on_the_same_k_points": {"sizes_of_spin_moments_μB": {"Ir": 0.25}, "net_spin_moment_μB_per_formula_unit": 0.49}, "list_of_orders": [{"order": "spins opposed in none of the Ir–Ir pairs at 5.95 Å, none at 6.21 Å and all at 7.65 Å", "energy_meV_per_magnetic_atom": -0.3}, {"order": "parallel spins", "energy_meV_per_magnetic_atom": 0}, {"order": "spins opposed in all of the Ir–Ir pairs at 5.95 Å, all at 6.21 Å and none at 7.65 Å", "energy_meV_per_magnetic_atom": 6.2}, {"order": "spins opposed in none of the Ir–Ir pairs at 5.95 Å, all at 6.21 Å and none at 7.65 Å", "energy_meV_per_magnetic_atom": 6.4}]}, "ground_state": {"method": "r²SCAN", "program": "dft", "energy_above_hull_meV_per_atom": 24}, "notes_on_the_results": {"notes": ["By their coarse meshes of k-points, the list's energies can be several meV off.", "The polarisation is averaged over about 0.1 eV, and is negative since it favours the minority spin.", "The magnetic order is undecided, since the lowest states are too close to rank with confidence. One of them has opposed spins and no net moment, and the values are for another.", "No state is clearly lower than this one, of those found from nine collinear starts. The list's distances and energies, per Ir, are from rougher runs with fewer k-points, on the structure relaxed from parallel spins. With the full k-points, and relaxed only where that promised a gain, the best other state lies 0.5 meV per Ir lower. That is so slight that parallel spins are shown by convention. The list leaves out further states, from +7.0 up.", "Its states at the Fermi level have no value with spin–orbit coupling, since the ground state and the further runs with it and without it don't all have the same net moment, which may or may not be the coupling's doing.", "The moments vanish in a run with spin–orbit coupling, so the magnetic order that is given may exist only without it."]}}